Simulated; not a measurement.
{"formula": "IrTlPbH6", "space_group": "P3m1", "property": "effective masses", "method": {"name": "r²SCAN without spin–orbit coupling or phonons, as the bare bands' conductivity masses, averaged over each edge's carriers at 300 K", "program": "The DFT code and BoltzTraP2 26.3.1", "known_error": "We have no test on the edges of a gap that may lie between d levels, whose masses depend strongly on the functional."}, "notes": ["A carrier's mass is the harmonic mean over directions.", "The distance to the next band is the least at one k-point, among the states within 0.1 eV of the edge.", "Spin–orbit coupling on its heavy atoms can change the masses markedly.", "Coordinates of k are in the reciprocal axes of the conventional cell.", "The remaining notes are on the crystal's structure and ground state.", "The gap in r²SCAN is typically 20 to 30% too narrow, by our tests.", "With spin–orbit coupling a gap in r²SCAN is usually too narrow, so it needn't be nearer the real one than the gap without."], "caution": "Some of these results are doubtful; see the notes after them.", "structure": {"cell": {"a": 5.007, "c": 5.516}, "sites": [["Ir", "1a", 0, 0, 0], ["Tl", "1b", "1/3", "2/3", 0.3449], ["Pb", "1c", "2/3", "1/3", 0.8129], ["H", "3d", 0.158, 0.842, 0.8305], ["H", "3d", 0.8466, 0.1534, 0.1848]], "relaxed_in": "r²SCAN", "starting_structure": "a calculated one from the Alexandria database"}, "values": {"electron_mass_mₑ": 0.91, "electron_masses_by_direction_mₑ": {"in the ab plane": 0.79, "along c": 1.3}, "electron_density_of_states_mass_mₑ": 3.2, "effective_density_of_conduction_states_at_300_K_per_cm3": 1.5e+20, "conduction_bottom_at": "near k = (0.38, 0, 0.23)", "distance_to_the_next_conduction_band_eV": 0.83, "hole_mass_mₑ": 2.2, "hole_masses_by_direction_mₑ": {"in the ab plane": 2.0, "along c": 2.8}, "hole_density_of_states_mass_mₑ": 11, "effective_density_of_valence_states_at_300_K_per_cm3": 8.5e+20, "valence_top_at": "near k = (0.4, 0, 0.05)", "distance_to_the_next_valence_band_eV": 0.38}, "ground_state": {"method": "r²SCAN", "program": "dft", "energy_above_hull_meV_per_atom": 0, "magnetic_order": "none"}, "notes_on_the_results": {"notes": ["HSE06 puts the valence top at M, so the holes' masses may differ from these."]}, "run_times": {"this_property": ["r²SCAN single point with band energies, 2 runs (9 atoms, 100 k-points): 10 s (bands at 2 k-points) and 18 s (bands at 62 k-points) on 4 vCPUs (Intel Xeon).", "r²SCAN single point with band energies, 4 runs (9 atoms, 100 k-points): from 6 s (bands at 268 k-points) to 11 s (bands at 320 k-points) on 16 vCPUs (Intel Xeon), summing to 35 s.", "BoltzTraP2, band interpolation and Boltzmann transport (9 atoms, 3 bands, 569 irreducible k-points): 7 s on 4 vCPUs (AMD EPYC).", "Together these used 12 vCPU-minutes."]}}